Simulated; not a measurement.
{"formula": "Nb3MoCo2", "space_group": "Fmm2", "property": "orbital make-up of the electronic states", "method": {"name": "r²SCAN, with Löwdin's projections of the states", "program": "our DFT code", "known_error": "In our tests on 61 crystals, our DFT code and VASP agreed within 0.05 eV on a centre and 1 point on a share nine times in ten, but another choice of orbitals often changes a share by 10 to 60% of itself, and typically moves a centre by 0.1 eV, or by 0.3 for an early metal's d and 0.7 for a metal's p."}, "notes": ["Our DFT code projects the states on free atoms' orbitals, made orthogonal by Löwdin's method, and our own script averages over energy, so counts and shares are approximate.", "A shell's centre is the mean energy of the middle 80% of its filled states, over all its element's atoms, and its marks are the means around their 10% and 90% points. Its count includes its share of the bonds, so a formally empty shell has one too.", "Energies are from the Fermi level, and states are counted down to −12 eV, or −17 for Nb 4d and Mo 4d. A shell may have gaps between its marks, so its centre is a mean and needn't be a level. Weight in a distant band can pull a mark far out, and the centre too.", "Densities of states are of both spins, and are converged to about 5%, except beside narrow peaks and in dips. Those at the Fermi level are averaged over about 0.1 eV, so beside a steep edge they take in its tail.", "The rest of the states lies in shells that aren't named, such as most elements' outer s, or in no orbital, as between the atoms. Most metals' empty p shells aren't projected on, so their neighbours' counts and shares take in part of that weight.", "The remaining notes are on the crystal's structure and ground state.", "r²SCAN puts the magnetic metals Cr, Fe and Co too low in energy beside many of their compounds, so one that has been made can seem unstable, most of all where that element is among its competing phases."], "values": {"filled_shells": {"Nb 4d": {"electrons_per_atom": 4.2, "centre_eV": -2.32, "lower_mark_eV": -4.3, "upper_mark_eV": -0.5}, "Mo 4d": {"electrons_per_atom": 5.3, "centre_eV": -2.28, "lower_mark_eV": -4.2, "upper_mark_eV": -0.6}, "Co 3d": {"electrons_per_atom": 7.8, "centre_eV": -2.25, "lower_mark_eV": -3.8, "upper_mark_eV": -0.8}}, "states_at_the_fermi_level_per_eV_per_atom": 0.8, "mean_states_per_eV_per_atom_in_ranges_from_the_fermi_level": {"−1.5 to 0 eV": 1.25, "−0.3 to 0 eV": 0.82, "0 to 0.3 eV": 1.03, "0 to 1.5 eV": 0.96}, "shares_at_the_fermi_level_percent": {"Nb 4d": 46, "Co 3d": 22, "Mo 4d": 18, "the rest": 14}, "states_at_the_fermi_level_per_eV_per_atom_of_its_element": {"Nb 4d": 0.74, "Mo 4d": 0.88, "Co 3d": 0.52}}, "structure": {"cell": {"a": 4.931, "b": 8.579, "c": 8.501}, "sites": [["Nb", "4a", 0, 0, 0], ["Nb", "8c", 0, 0.1601, 0.3422], ["Mo", "4a", 0, 0, 0.6833], ["Co", "8b", 0.25, 0.25, 0.0929]], "relaxed_in": "r²SCAN", "starting_structure": "a calculated one, made by putting other elements into a structure from the Materials Project or the Crystallography Open Database and relaxing it with the learned potential PET-OMat"}, "ground_state": {"method": "r²SCAN", "program": "our DFT code", "energy_above_hull_meV_per_atom": 85, "magnetic_order": "none"}, "notes_on_the_results": {"notes": ["Within 1.5 eV of the Fermi level the density of states, per eV and atom and averaged over about 0.1 eV, is highest (1.69) at −0.95 eV. Within 1.5 eV of the Fermi level it is lowest (0.75) at −0.05 eV."]}, "run_times": {"this_property": ["Our DFT code, r²SCAN single point with density of states (6 atoms, 9×9×9 k-mesh, 17×17×17 k-mesh for the density of states): 37 s on 16 vCPUs (AMD EPYC)."]}}